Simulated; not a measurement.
{"formula": "K2MnBr4", "space_group": "P2_1/m", "property": "electric field gradients and quadrupole couplings", "method": {"name": "r²SCAN+U+rVV10 (U = 1.7 eV on Mn)", "program": "dft", "known_error": "In our tests on 74 crystals, none a known magnet or with a U, 83 quadrupole couplings lay typically 10% from the measured ones, but small ones can be far off, and in four salts with nearly degenerate d orbitals Fe's Mössbauer splittings were mostly 1.6 to 3 times too large."}, "notes": ["The gradients are for atoms at rest. Vzz is the tensor's principal value of largest size. A coupling is the size of eQVzz/h, for the isotope's tabulated quadrupole moment Q (Stone, IAEA, INDC(NDS)-0833, 2021). A site's number counts its element's sites in the structure's order.", "The gradients are those of the magnetic state, whose order, uneven filling of the orbitals or slight distortion can give a site a gradient or an asymmetry that the structure's symmetry forbids. Where it makes a site's atoms differ, the largest is given. An NQR line leaves out the hyperfine field of that order, which would split it.", "The remaining notes are on the crystal's structure and ground state.", "In our tests on five chlorides and bromides, the gap in r²SCAN with a U was up to 1.5 eV too narrow.", "r²SCAN+U+rVV10 can choose the wrong magnetic order, or give one to a crystal that really has none."], "caution": "Some of these results are doubtful; see the notes after them.", "structure": {"cell": {"a": 7.398, "b": 7.396, "c": 8.925, "beta": 108.2}, "sites": [["K", "2e", 0.2182, 0.25, 0.0554], ["K", "2e", 0.2577, 0.25, 0.5639], ["Mn", "2e", 0.7687, 0.25, 0.1978], ["Br", "2e", 0.5761, 0.25, 0.3819], ["Br", "2e", 0.5804, 0.25, 0.9115], ["Br", "4f", -0.0025, 0.4937, 0.7415]], "relaxed_in": "r²SCAN+U+rVV10 (U = 1.7 eV on Mn)", "starting_structure": "a calculated one, made by putting other elements into a structure from the Materials Project or the Crystallography Open Database and relaxing it with the learned potential PET-OMat"}, "values": {"sites": {"K1": {"Vzz_1e21_V_per_m2": -0.97, "asymmetry": 0.7, "isotope": "39K", "quadrupole_coupling_size_MHz": 1.41, "highest_NQR_line_MHz": 0.759}, "K2": {"Vzz_1e21_V_per_m2": -0.6, "asymmetry": 0.9, "isotope": "39K", "quadrupole_coupling_size_MHz": 0.872, "highest_NQR_line_MHz": 0.491}, "Mn": {"Vzz_1e21_V_per_m2": 1.31, "asymmetry": 0.31, "isotope": "55Mn", "quadrupole_coupling_size_MHz": 10.5, "highest_NQR_line_MHz": 3.09}, "Br1": {"Vzz_1e21_V_per_m2": 15.3, "asymmetry": 0.15, "Vzz_axis": "towards a neighbouring Mn", "isotope": "79Br", "quadrupole_coupling_size_MHz": 115, "highest_NQR_line_MHz": 57.5}, "Br2": {"Vzz_1e21_V_per_m2": 15.1, "asymmetry": 0.02, "Vzz_axis": "towards a neighbouring Mn", "isotope": "79Br", "quadrupole_coupling_size_MHz": 112, "highest_NQR_line_MHz": 56.2}, "Br3": {"Vzz_1e21_V_per_m2": 10.6, "asymmetry": 0.12, "Vzz_axis": "towards a neighbouring Mn", "isotope": "79Br", "quadrupole_coupling_size_MHz": 79.2, "highest_NQR_line_MHz": 39.7}}}, "ground_state": {"method": "r²SCAN+U+rVV10", "program": "dft", "energy_above_hull_meV_per_atom": 34, "magnetic_order": "antiferromagnetic"}, "notes_on_the_results": {"notes": ["By Löwdin's projections, Br1's p orbital along the axis of Vzz holds 1.81 electrons, and the two across it 1.94 each on average; Br2's p orbital along the axis of Vzz holds 1.81 electrons, and the two across it 1.94 each on average; Br3's p orbital along the axis of Vzz holds 1.82 electrons, and the two across it 1.93 each on average. These counts move charge from anions to cations, so they compare only between sites with like neighbours, and to about 0.03 electron. In our tests an imbalance of under 0.2 electron followed the gradient poorly.", "Where the asymmetry is near 1, Vzz's sign and axis say little."]}, "run_times": {"this_property": ["r²SCAN+U+rVV10 single point with electric field gradients (28 atoms, 45 k-points, spin-polarised): 94 s on 16 vCPUs (Intel Xeon).", "r²SCAN+U+rVV10 single point (28 atoms, 45 k-points, spin-polarised): 1.8 min on 16 vCPUs (Intel Xeon).", "Together these used 54 vCPU-minutes."]}}